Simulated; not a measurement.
{"formula": "Nb5Cu4Si4", "space_group": "I4/m", "property": "Bader charges", "method": {"name": "r²SCAN, with Bader's analysis of the density", "program": "our DFT code", "known_error": "In our tests on over 100 crystals, our DFT code's and VASP's mean charges of an element differed by 0.01 e in the median, and by about 0.3 e at most, in perchlorates, where our DFT code's match a calculation with all the electrons."}, "notes": ["Sites are numbered by element in the order of the structure's list, and are given only where an element's atoms differ by 0.05 e or more.", "A Bader charge is not an oxidation state: in a salt it's usually smaller, and in an alloy it also counts how the atoms share the space.", "Our own script averages the atoms' charges, and gives any maximum of the density on a bond between two like atoms of a non-metal or metalloid to those atoms.", "Electrons between the atoms, as in an electride, count as an atom's unless the density has a maximum there."], "values": {"mean_charges_e": {"Nb": 0.9, "Cu": -0.28, "Si": -0.84}, "charges_of_unlike_sites_e": {"Nb1": 0.68, "Nb2": 0.95}, "mean_basin_volumes_Å3": {"Nb": 14.9, "Cu": 12.2, "Si": 15.6}}, "structure": {"cell": {"a": 10.178, "c": 3.592}, "sites": [["Nb", "2a", 0, 0, 0], ["Nb", "8h", 0.3042, 0.3703, 0], ["Cu", "8h", 0.1035, 0.581, 0], ["Si", "8h", 0.0586, 0.2536, 0]], "relaxed_in": "r²SCAN", "starting_structure": "a measured one from the Crystallography Open Database"}, "ground_state": {"method": "r²SCAN", "program": "our DFT code", "energy_above_hull_meV_per_atom": 0, "magnetic_order": "none"}, "run_times": {"this_property": ["Our DFT code, r²SCAN single point with Bader charges (13 atoms, 648 k-points): 18 s on 16 vCPUs (AMD EPYC)."]}}